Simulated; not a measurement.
{"formula": "CuCd(SeO3)2", "space_group": "P2_1/c", "property": "relaxed structure and ground state", "method": {"name": "optB86b-vdW", "program": "VASP 6.6.1", "in_general": "The crystal is relaxed with density functional theory in VASP, a plane-wave PAW code, using optB86b-vdW, a nonlocal van der Waals functional, with spin. DFT starts from a learned potential's guess (PET-MAD or PET-OMat) where that lies near the starting structure, and from the starting structure too where the guess goes far. A few collinear magnetic orders are tried wherever a moment survives, and the relaxation keeps the starting symmetry unless such an order lowers it. All this is at 0 K, for perfectly ordered crystals, without zero-point energy, spin–orbit coupling or a Hubbard U. VASP gives the energies, forces and stresses, and our own optimiser moves the atoms and the cell, with the stress corrected for the finite cutoff."}, "structure": {"cell": {"a": 7.577, "b": 10.44, "c": 7.21, "beta": 93.74}, "sites": [["Cu", "4e", 0.1854, 0.0849, 0.4805], ["Cd", "4e", 0.2372, 0.0541, 0.021], ["Se", "4e", 0.0701, 0.7248, 0.7457], ["Se", "4e", 0.444, 0.6078, 0.1934], ["O", "4e", 0.0455, 0.6234, 0.9329], ["O", "4e", 0.0493, 0.6148, 0.5651], ["O", "4e", 0.1429, 0.2083, 0.2747], ["O", "4e", 0.2834, 0.0121, 0.717], ["O", "4e", 0.3685, 0.0105, 0.334], ["O", "4e", 0.4865, 0.6427, 0.4238]], "relaxed_in": "optB86b-vdW", "starting_structure": "a measured one from the Crystallography Open Database", "before_relaxation": {"space_group": "P2_1/c", "cell": {"a": 7.515, "b": 10.394, "c": 7.257, "beta": 94.4}, "sites": [["Cu", "4e", 0.1835, 0.0819, 0.4769], ["Cd", "4e", 0.2396, 0.0497, 0.0134], ["Se", "4e", 0.0676, 0.7201, 0.7462], ["Se", "4e", 0.4468, 0.6071, 0.1975], ["O", "4e", 0.0433, 0.6198, 0.9278], ["O", "4e", 0.0477, 0.6139, 0.5687], ["O", "4e", 0.139, 0.2109, 0.2787], ["O", "4e", 0.2882, 0.011, 0.7123], ["O", "4e", 0.3685, 0.0144, 0.3305], ["O", "4e", 0.4866, 0.6382, 0.424]]}}, "values": {"volume_Å3_per_atom": 14.23, "density_g_per_cm3": 5.02, "formation_energy_eV_per_atom": -0.92, "band_gap_eV": 0.87, "least_direct_gap_eV": 0.87, "magnetic_order": "antiferromagnetic", "net_spin_moment_μB_per_formula_unit": 0.0, "largest_atomic_spin_moment_μB": 0.59}, "measured": ["Measured at an unlisted temperature: a = 7.515 Å, b = 10.394 Å, c = 7.257 Å and β = 94.40° (Cao et al., Dalton Transactions, 2015; COD 7035127). The relaxed volume is 0.7% larger. In the measured cell, the relaxed fractional coordinates put every atom within 0.08 Å of its measured place."], "notes_on_the_results": {"notes": ["Relaxed CuCd(SeO₃)₂: space group P2_1/c, 40 atoms in the primitive cell, 14.23 Å³ per atom, 5.02 g/cm³", "Neighbours: Cu has 5 O (4 at 1.94 to 1.98 and 1 at 2.43 Å). Cd has 7 O (6 at 2.28 to 2.57 and 1 at 2.91 Å) [1 more O at 3.11 Å]. Se1 and Se2 have 3 O at 1.71 to 1.77 Å [SeO₃ trigonal pyramid]. O1 has 1 Se at 1.73 Å and 2 Cu at 1.94 and 2.43 Å. O2 has 1 Se at 1.74 Å and 2 Cd at 2.30 and 2.31 Å. O3 and O5 have 1 Se at 1.76 to 1.77 Å, 1 Cu at 1.96 to 1.98 Å (Se–O–Cu 115 to 116°) and 1 Cd at 2.45 to 2.57 Å. O4 has 1 Se at 1.76 Å, 1 Cu at 1.97 Å (Se–O–Cu 115°) and 1 Cd at 2.28 Å. O6 has 1 Se at 1.71 Å and 2 Cd at 2.30 and 2.91 Å. The shortest Cd–Se distance is 3.12 Å, Cu–Cu 3.35 Å, Cu–Cd 3.38 Å and Cd–Cd 3.76 Å.", "Formation energy: −0.920 eV per atom, from fcc Cu (space group Fm-3m), hcp Cd (space group P6_3/mmc), trigonal Se (space group P3_121) and O₂ molecules.", "Magnetism: undecided, since the lowest states are too close to rank with confidence. One has a net moment of 1.0 μB per formula unit, and the results here are for another, which is antiferromagnetic, with no net moment. Spins are opposed in all of the Cu–Cu pairs at 3.35 Å. The spins form alternating (100) layers, 2.8 to 4.8 Å apart. The moments within atomic spheres, whose radii are about 0.4 of each atom's shortest bond and so grow with it, are Cu ±0.59, O1 ±0.09, O3 ±0.09, O4 ±0.06, O5 ±0.08 μB.", "No state is clearly lower than this one, of those found from 13 collinear starts. On the structure relaxed from parallel spins, rougher runs with fewer k-points give the states these energies in meV per Cu, by the share of Cu–Cu pairs that are opposed: none at 3.35 Å, none at 4.99 Å and all at 5.08 Å, −2.4; none at 3.35 Å, half at 4.99 Å and all at 5.08 Å, −1.5; all at 3.35 Å, half at 4.99 Å and all at 5.08 Å, −1.3; this order (all at 3.35 Å, none at 4.99 Å and all at 5.08 Å), −0.7; parallel, 0. With the full k-points, and relaxed only where that promised a gain, this state lies 0.7 meV per Cu below parallel spins. Relaxing this order promised next to no gain, so its structure is the one to which the parallel start relaxed. The gap depends on the order: in optB86b-vdW and on the same k-points, the other state, with a net moment of 1.0 μB per formula unit, has a gap that is 0.09 eV narrower. The list leaves out further states, from −0.2 up.", "Band gap (optB86b-vdW): 0.87 eV, direct, at the zone-boundary point k = (0.5, 0.5, 0). Here k is in the reciprocal axes of the conventional cell."]}, "run_times": {"this_calculation": ["The learned potential PET-MAD, first guess at the structure, which DFT may not use (40 atoms): 17 s on 4 vCPUs (AMD EPYC).", "VASP, optB86b-vdW single point, 22 runs: from 2.5 min (40 atoms, 3×3×3 k-mesh, light settings) to 35 min (80 atoms, 16 k-points, spin-polarised) on 32 vCPUs, summing to 4.7 h.", "The learned potential PET-OMat, finite-difference Hessian to precondition DFT's relaxation (40 atoms): 13 s on 4 vCPUs (Intel Xeon).", "VASP, optB86b-vdW relaxation (40 atoms, 24 k-points, spin-polarised, 4 steps): 21 min on 32 vCPUs (AMD EPYC).", "VASP, optB86b-vdW single point with band energies (40 atoms, 32 k-points, bands at 136 k-points, spin-polarised): 63 min on 32 vCPUs (AMD EPYC).", "Together these used 196 vCPU-hours."]}}